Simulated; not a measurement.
{"series": "Quadrupole couplings: single H atoms in oxygen vacancies in amorphous In–Zn oxide (In:Zn = 1:5)", "what_changes": "the site", "about": "These values are gathered from the members' own records, and the series may have further members that aren't given here. A pair of members is compared in the methods that have both. The methods disagree on it if two put it in opposite orders, each by more than any stated margin, and it's otherwise too close to tell if one is within that margin. Signs are counted likewise. A percentage is null where the mean size is within the margin. Agreement between methods doesn't show that they're right.", "quantities": [{"quantity": "the size of ²H's C_Q at an H on metal at charge −1 (with two electrons trapped on metals), in MHz", "methods_and_checks": ["Plane-wave PAW DFT in VASP 6.6.1, with the potentials In_d, Ga_d_GW, Zn, O and H, at 450 eV, in a periodic amorphous cell of about 72 metal atoms, made self-consistent at the one k-point (¼, ¼, ¼). Each run begins with a rough one in PBEsol, which in a charged cell gives a BRMIX warning, as it starts from neutral atoms. Every run is a single point at a structure that r²SCAN relaxed in our DFT code, in a cell that a learned potential had quenched. A defect's structure is a minimum from a search about one site. It needn't be the lowest there, nor its charge the stable one. The cell has one defect for about 100 O, and a uniform background cancels any charge. Its O are matched to the perfect film's by the least movement, which also names any vacant site, and a distance from the defect is from the nearest of that site and its H. r²SCAN and LAK are meta-GGAs, and HSE06 is a screened hybrid. A quadrupole coupling, as NMR sees it, is C_Q = eQV_zz/h, where V_zz is the largest principal value in size of the electric field gradient at the nucleus, with the atoms at rest and no spin. η is that tensor's asymmetry, from 0 to 1, and near 1 the sign of C_Q means little. Q is 2.85783 for ²H, −25.58 for ¹⁷O, 772 for ¹¹⁵In, 107 for ⁷¹Ga and 122 for ⁶⁷Zn, in mb (Pyykkö, Mol. Phys. 116, 1328, 2018), the last good to 8%. The cores are frozen, so their polarisation is left out. The atoms described are any H, any hydroxyl's O, the nearest metal to any H on metal and, where electrons are trapped, the nearby metal or pair of metals whose spheres gain most s electrons in r²SCAN. Beside an H, those must also match the metals that hold the electrons in our DFT code. If that leaves no O or no metal, the most changed one is added, which is that within 4 Å whose 1s level the defect moves most, up or down. Against PySCF's r²SCAN with all electrons in 11 small molecules, the gradients at In, Ga and Zn were on average 10 to 12% too small with the usual potentials, and 2 to 4% with semicore ones, which free the next s and p shells. With either they were about 4% too small at O, and 3% too large at H. In four cells of amorphous InGaZnO₄, semicore potentials raised In's by 10%, Ga's by 9% and Zn's by 4%. No value here is corrected for that. In five defects' cells with the usual potentials, a cutoff of 600 eV or four k-points moved an element's in r²SCAN by under 1% on average. No larger cell was tried, and no second code has repeated a film. Against seven measured couplings of Zn, Ga and O in crystalline oxides and hydroxides, r²SCAN's median miss was 20%, which misses our bar of 15%, LAK's 20% and HSE06's 18%. r²SCAN's were 20 to 26% too small at three Ga, 43% at the one Zn, and up to 17% too large at three O. With semicore potentials, which we tried afterwards, its median miss was 18%. We found none at In or H, or in a film."], "members": [{"note": "Its form is shallow in r²SCAN, and may ionise in a larger cell. Its form is of a sort that in HSE06 is almost never as stable as charge +1, except in Ga-rich films with no In."}, {"note": "Its form is shallow in r²SCAN, and may ionise in a larger cell. Its form lies over another that a wider search found at its site. Its form is of a sort that in HSE06 is almost never as stable as charge +1, except in Ga-rich films with no In.", "r²SCAN": 0.037, "LAK": 0.037, "HSE06": 0.038}, {"note": "Its form lies over another that a wider search found at its site. Its form is of a sort that in HSE06 is almost never as stable as charge +1, except in Ga-rich films with no In.", "LAK": 0.037, "HSE06": 0.037}, {"note": "Its form is shallow in r²SCAN, and may ionise in a larger cell. Its form is of a sort that in HSE06 is almost never as stable as charge +1, except in Ga-rich films with no In.", "r²SCAN": 0.061, "LAK": 0.064, "HSE06": 0.061}, {"note": "Its form is shallow in r²SCAN, and may ionise in a larger cell. Its form lies over another that a wider search found at its site. Its form is of a sort that in HSE06 is almost never as stable as charge +1, except in Ga-rich films with no In.", "r²SCAN": 0.067, "HSE06": 0.071}, {"note": "Its form is shallow in r²SCAN, and may ionise in a larger cell. Its form is of a sort that in HSE06 is almost never as stable as charge +1, except in Ga-rich films with no In."}, {"note": "Its form is shallow in r²SCAN, and may ionise in a larger cell. Its form lies over another that a wider search found at its site. Its form is of a sort that in HSE06 is almost never as stable as charge +1, except in Ga-rich films with no In.", "r²SCAN": 0.053, "LAK": 0.055, "HSE06": 0.054}, {"note": "Its form is shallow in r²SCAN, and may ionise in a larger cell. Its form is of a sort that in HSE06 is almost never as stable as charge +1, except in Ga-rich films with no In.", "r²SCAN": 0.049, "LAK": 0.05, "HSE06": 0.052}, {"note": "Its form is shallow in r²SCAN, and may ionise in a larger cell. Its form is of a sort that in HSE06 is almost never as stable as charge +1, except in Ga-rich films with no In.", "r²SCAN": 0.06, "LAK": 0.062, "HSE06": 0.063}, {"note": "Its form is of a sort that in HSE06 is almost never as stable as charge +1, except in Ga-rich films with no In.", "HSE06": 0.036}, {"note": "Its form leaves a lasting rearrangement of the film. Its form is of a sort that in HSE06 is almost never as stable as charge +1, except in Ga-rich films with no In.", "r²SCAN": 0.081}, {"note": "Its form is shallow in r²SCAN, and may ionise in a larger cell. Its form is of a sort that in HSE06 is almost never as stable as charge +1, except in Ga-rich films with no In.", "r²SCAN": 0.038, "LAK": 0.039, "HSE06": 0.04}, {"note": "Its form is shallow in r²SCAN, and may ionise in a larger cell. Its form is of a sort that in HSE06 is almost never as stable as charge +1, except in Ga-rich films with no In.", "r²SCAN": 0.065, "HSE06": 0.067}, {"note": "Its form is shallow in r²SCAN, and may ionise in a larger cell. Its form leaves a lasting rearrangement of the film. Its form lies over another that a wider search found at its site. Its form is of a sort that in HSE06 is almost never as stable as charge +1, except in Ga-rich films with no In.", "r²SCAN": 0.031, "LAK": 0.032, "HSE06": 0.032}, {"note": "Its form is shallow in r²SCAN, and may ionise in a larger cell. Its form lies over another that a wider search found at its site. Its form is of a sort that in HSE06 is almost never as stable as charge +1, except in Ga-rich films with no In.", "r²SCAN": 0.051, "LAK": 0.053, "HSE06": 0.054}, {"note": "Its form is shallow in r²SCAN, and may ionise in a larger cell. Its form is of a sort that in HSE06 is almost never as stable as charge +1, except in Ga-rich films with no In."}, {"note": "Its form is shallow in r²SCAN, and may ionise in a larger cell. Its form is of a sort that in HSE06 is almost never as stable as charge +1, except in Ga-rich films with no In.", "r²SCAN": 0.088, "LAK": 0.09, "HSE06": 0.091}, {"note": "Its form is shallow in r²SCAN, and may ionise in a larger cell. Its form is of a sort that in HSE06 is almost never as stable as charge +1, except in Ga-rich films with no In.", "r²SCAN": 0.047, "LAK": 0.048, "HSE06": 0.049}, {"note": "Its form is shallow in r²SCAN, and may ionise in a larger cell. Its form lies over another that a wider search found at its site. Its form is of a sort that in HSE06 is almost never as stable as charge +1, except in Ga-rich films with no In.", "r²SCAN": 0.042, "LAK": 0.043, "HSE06": 0.043}]}, {"quantity": "the size of ²H's C_Q at an H on metal at charge +1, in MHz", "methods_and_checks": ["Plane-wave PAW DFT in VASP 6.6.1, with the potentials In_d, Ga_d_GW, Zn, O and H, at 450 eV, in a periodic amorphous cell of about 72 metal atoms, made self-consistent at the one k-point (¼, ¼, ¼). Each run begins with a rough one in PBEsol, which in a charged cell gives a BRMIX warning, as it starts from neutral atoms. Every run is a single point at a structure that r²SCAN relaxed in our DFT code, in a cell that a learned potential had quenched. A defect's structure is a minimum from a search about one site. It needn't be the lowest there, nor its charge the stable one. The cell has one defect for about 100 O, and a uniform background cancels any charge. Its O are matched to the perfect film's by the least movement, which also names any vacant site, and a distance from the defect is from the nearest of that site and its H. r²SCAN and LAK are meta-GGAs, and HSE06 is a screened hybrid. A quadrupole coupling, as NMR sees it, is C_Q = eQV_zz/h, where V_zz is the largest principal value in size of the electric field gradient at the nucleus, with the atoms at rest and no spin. η is that tensor's asymmetry, from 0 to 1, and near 1 the sign of C_Q means little. Q is 2.85783 for ²H, −25.58 for ¹⁷O, 772 for ¹¹⁵In, 107 for ⁷¹Ga and 122 for ⁶⁷Zn, in mb (Pyykkö, Mol. Phys. 116, 1328, 2018), the last good to 8%. The cores are frozen, so their polarisation is left out. The atoms described are any H, any hydroxyl's O, the nearest metal to any H on metal and, where electrons are trapped, the nearby metal or pair of metals whose spheres gain most s electrons in r²SCAN. Beside an H, those must also match the metals that hold the electrons in our DFT code. If that leaves no O or no metal, the most changed one is added, which is that within 4 Å whose 1s level the defect moves most, up or down. Against PySCF's r²SCAN with all electrons in 11 small molecules, the gradients at In, Ga and Zn were on average 10 to 12% too small with the usual potentials, and 2 to 4% with semicore ones, which free the next s and p shells. With either they were about 4% too small at O, and 3% too large at H. In four cells of amorphous InGaZnO₄, semicore potentials raised In's by 10%, Ga's by 9% and Zn's by 4%. No value here is corrected for that. In five defects' cells with the usual potentials, a cutoff of 600 eV or four k-points moved an element's in r²SCAN by under 1% on average. No larger cell was tried, and no second code has repeated a film. Against seven measured couplings of Zn, Ga and O in crystalline oxides and hydroxides, r²SCAN's median miss was 20%, which misses our bar of 15%, LAK's 20% and HSE06's 18%. r²SCAN's were 20 to 26% too small at three Ga, 43% at the one Zn, and up to 17% too large at three O. With semicore potentials, which we tried afterwards, its median miss was 18%. We found none at In or H, or in a film."], "members": [{"note": "Its form leaves a lasting rearrangement of the film.", "r²SCAN": 0.055, "LAK": 0.057, "HSE06": 0.057}, {"note": "Its form lies over another that a wider search found at its site.", "r²SCAN": 0.055, "LAK": 0.057, "HSE06": 0.056}, {"r²SCAN": 0.059, "LAK": 0.061, "HSE06": 0.059}, {"r²SCAN": 0.05, "LAK": 0.053, "HSE06": 0.052}, {"r²SCAN": 0.043, "LAK": 0.045, "HSE06": 0.046}, {"r²SCAN": 0.059, "LAK": 0.061, "HSE06": 0.062}, {"r²SCAN": 0.044, "LAK": 0.044, "HSE06": 0.045}, {"r²SCAN": 0.038, "LAK": 0.039, "HSE06": 0.04}, {"note": "Its form lies over another that a wider search found at its site.", "r²SCAN": 0.049, "LAK": 0.05, "HSE06": 0.05}, {"r²SCAN": 0.036, "LAK": 0.037, "HSE06": 0.038}, {"r²SCAN": 0.047, "LAK": 0.047, "HSE06": 0.049}, {"note": "Its form leaves a lasting rearrangement of the film.", "r²SCAN": 0.065, "LAK": 0.067, "HSE06": 0.067}, {"r²SCAN": 0.027, "LAK": 0.028, "HSE06": 0.029}, {"r²SCAN": 0.049, "LAK": 0.051, "HSE06": 0.051}, {"r²SCAN": 0.056, "LAK": 0.057, "HSE06": 0.058}, {"r²SCAN": 0.055, "LAK": 0.056, "HSE06": 0.057}, {"r²SCAN": 0.061, "LAK": 0.063, "HSE06": 0.062}]}, {"quantity": "the size of ¹⁷O's C_Q at the most changed O within 4 Å at charge +1, in MHz", "methods_and_checks": ["Plane-wave PAW DFT in VASP 6.6.1, with the potentials In_d, Ga_d_GW, Zn, O and H, at 450 eV, in a periodic amorphous cell of about 72 metal atoms, made self-consistent at the one k-point (¼, ¼, ¼). Each run begins with a rough one in PBEsol, which in a charged cell gives a BRMIX warning, as it starts from neutral atoms. Every run is a single point at a structure that r²SCAN relaxed in our DFT code, in a cell that a learned potential had quenched. A defect's structure is a minimum from a search about one site. It needn't be the lowest there, nor its charge the stable one. The cell has one defect for about 100 O, and a uniform background cancels any charge. Its O are matched to the perfect film's by the least movement, which also names any vacant site, and a distance from the defect is from the nearest of that site and its H. r²SCAN and LAK are meta-GGAs, and HSE06 is a screened hybrid. A quadrupole coupling, as NMR sees it, is C_Q = eQV_zz/h, where V_zz is the largest principal value in size of the electric field gradient at the nucleus, with the atoms at rest and no spin. η is that tensor's asymmetry, from 0 to 1, and near 1 the sign of C_Q means little. Q is 2.85783 for ²H, −25.58 for ¹⁷O, 772 for ¹¹⁵In, 107 for ⁷¹Ga and 122 for ⁶⁷Zn, in mb (Pyykkö, Mol. Phys. 116, 1328, 2018), the last good to 8%. The cores are frozen, so their polarisation is left out. The atoms described are any H, any hydroxyl's O, the nearest metal to any H on metal and, where electrons are trapped, the nearby metal or pair of metals whose spheres gain most s electrons in r²SCAN. Beside an H, those must also match the metals that hold the electrons in our DFT code. If that leaves no O or no metal, the most changed one is added, which is that within 4 Å whose 1s level the defect moves most, up or down. Against PySCF's r²SCAN with all electrons in 11 small molecules, the gradients at In, Ga and Zn were on average 10 to 12% too small with the usual potentials, and 2 to 4% with semicore ones, which free the next s and p shells. With either they were about 4% too small at O, and 3% too large at H. In four cells of amorphous InGaZnO₄, semicore potentials raised In's by 10%, Ga's by 9% and Zn's by 4%. No value here is corrected for that. In five defects' cells with the usual potentials, a cutoff of 600 eV or four k-points moved an element's in r²SCAN by under 1% on average. No larger cell was tried, and no second code has repeated a film. Against seven measured couplings of Zn, Ga and O in crystalline oxides and hydroxides, r²SCAN's median miss was 20%, which misses our bar of 15%, LAK's 20% and HSE06's 18%. r²SCAN's were 20 to 26% too small at three Ga, 43% at the one Zn, and up to 17% too large at three O. With semicore potentials, which we tried afterwards, its median miss was 18%. We found none at In or H, or in a film."], "members": [{"note": "Its form leaves a lasting rearrangement of the film.", "r²SCAN": 2.25, "LAK": 2.08, "HSE06": 2.37}, {"member": "cell 1, site 131, O 97 (In2Zn2)", "note": "Its form lies over another that a wider search found at its site.", "r²SCAN": 3.08, "LAK": 2.9, "HSE06": 3.35}, {"member": "cell 1, site 131, from a later search, O 84 (InZn3)", "r²SCAN": 5.55, "LAK": 5.19, "HSE06": 5.82}, {"member": "cell 1, site 141, O 123 (InZn2)", "r²SCAN": 5.03, "LAK": 4.58, "HSE06": 5.28}, {"member": "cell 2, site 143, O 148 (InZn3)", "r²SCAN": 2.96, "LAK": 2.87, "HSE06": 3.02}, {"member": "cell 2, site 79, O 135 (InZn3)", "r²SCAN": 1.2, "LAK": 1.13, "HSE06": 1.32}, {"member": "cell 2, site 94, O 84 (InZn2)", "r²SCAN": 4.04, "LAK": 3.71, "HSE06": 4.33}, {"member": "cell 3, site 128, O 105 (InZn3)", "r²SCAN": 1.55, "LAK": 1.46, "HSE06": 1.64}, {"member": "cell 3, site 145, O 84 (Zn4)", "note": "Its form lies over another that a wider search found at its site.", "r²SCAN": 1.71, "HSE06": 1.71}, {"member": "cell 3, site 78, O 91 (Zn4)", "r²SCAN": 2.07, "LAK": 1.95, "HSE06": 2.16}, {"member": "cell 4, site 113, O 112 (Zn4)", "r²SCAN": 1.22, "LAK": 1.17, "HSE06": 1.26}, {"member": "cell 4, site 115, O 138 (InZn3)", "r²SCAN": 2.23, "LAK": 2.12, "HSE06": 2.21}, {"member": "cell 4, site 79, O 109 (Zn4)", "note": "Its form leaves a lasting rearrangement of the film.", "r²SCAN": 3.41, "LAK": 3.29, "HSE06": 3.5}, {"member": "cell 5, site 104, O 114 (In2Zn2)", "r²SCAN": 1.49, "LAK": 1.43, "HSE06": 1.5}, {"member": "cell 5, site 147, O 120 (In2Zn)", "r²SCAN": 5.4, "LAK": 4.95, "HSE06": 5.7}, {"member": "cell 6, site 120, O 117 (In2Zn2)", "r²SCAN": 2.78, "LAK": 2.65, "HSE06": 2.88}, {"member": "cell 6, site 72, O 139 (In2Zn2)", "r²SCAN": 2.32, "LAK": 2.25, "HSE06": 2.35}, {"member": "cell 6, site 99, O 130 (Zn4)", "r²SCAN": 3.52, "LAK": 3.43, "HSE06": 3.6}]}, {"quantity": "the size of ¹⁷O's C_Q at the most changed O within 4 Å at charge −1 (with two electrons trapped on metals), in MHz", "methods_and_checks": ["Plane-wave PAW DFT in VASP 6.6.1, with the potentials In_d, Ga_d_GW, Zn, O and H, at 450 eV, in a periodic amorphous cell of about 72 metal atoms, made self-consistent at the one k-point (¼, ¼, ¼). Each run begins with a rough one in PBEsol, which in a charged cell gives a BRMIX warning, as it starts from neutral atoms. Every run is a single point at a structure that r²SCAN relaxed in our DFT code, in a cell that a learned potential had quenched. A defect's structure is a minimum from a search about one site. It needn't be the lowest there, nor its charge the stable one. The cell has one defect for about 100 O, and a uniform background cancels any charge. Its O are matched to the perfect film's by the least movement, which also names any vacant site, and a distance from the defect is from the nearest of that site and its H. r²SCAN and LAK are meta-GGAs, and HSE06 is a screened hybrid. A quadrupole coupling, as NMR sees it, is C_Q = eQV_zz/h, where V_zz is the largest principal value in size of the electric field gradient at the nucleus, with the atoms at rest and no spin. η is that tensor's asymmetry, from 0 to 1, and near 1 the sign of C_Q means little. Q is 2.85783 for ²H, −25.58 for ¹⁷O, 772 for ¹¹⁵In, 107 for ⁷¹Ga and 122 for ⁶⁷Zn, in mb (Pyykkö, Mol. Phys. 116, 1328, 2018), the last good to 8%. The cores are frozen, so their polarisation is left out. The atoms described are any H, any hydroxyl's O, the nearest metal to any H on metal and, where electrons are trapped, the nearby metal or pair of metals whose spheres gain most s electrons in r²SCAN. Beside an H, those must also match the metals that hold the electrons in our DFT code. If that leaves no O or no metal, the most changed one is added, which is that within 4 Å whose 1s level the defect moves most, up or down. Against PySCF's r²SCAN with all electrons in 11 small molecules, the gradients at In, Ga and Zn were on average 10 to 12% too small with the usual potentials, and 2 to 4% with semicore ones, which free the next s and p shells. With either they were about 4% too small at O, and 3% too large at H. In four cells of amorphous InGaZnO₄, semicore potentials raised In's by 10%, Ga's by 9% and Zn's by 4%. No value here is corrected for that. In five defects' cells with the usual potentials, a cutoff of 600 eV or four k-points moved an element's in r²SCAN by under 1% on average. No larger cell was tried, and no second code has repeated a film. Against seven measured couplings of Zn, Ga and O in crystalline oxides and hydroxides, r²SCAN's median miss was 20%, which misses our bar of 15%, LAK's 20% and HSE06's 18%. r²SCAN's were 20 to 26% too small at three Ga, 43% at the one Zn, and up to 17% too large at three O. With semicore potentials, which we tried afterwards, its median miss was 18%. We found none at In or H, or in a film."], "members": [{"note": "Its form is shallow in r²SCAN, and may ionise in a larger cell. Its form is of a sort that in HSE06 is almost never as stable as charge +1, except in Ga-rich films with no In."}, {"member": "cell 1, site 131, O 82 (InZn3)", "note": "Its form is shallow in r²SCAN, and may ionise in a larger cell. Its form lies over another that a wider search found at its site. Its form is of a sort that in HSE06 is almost never as stable as charge +1, except in Ga-rich films with no In.", "r²SCAN": 0.97, "LAK": 0.9, "HSE06": 1.04}, {"member": "cell 1, site 131, from a later search, O 97 (In2Zn)", "note": "Its form lies over another that a wider search found at its site. Its form is of a sort that in HSE06 is almost never as stable as charge +1, except in Ga-rich films with no In.", "r²SCAN": 4.15, "LAK": 3.86, "HSE06": 4.48}, {"member": "cell 1, site 141, O 112 (In2Zn2)", "note": "Its form is shallow in r²SCAN, and may ionise in a larger cell. Its form is of a sort that in HSE06 is almost never as stable as charge +1, except in Ga-rich films with no In.", "r²SCAN": 1.58, "LAK": 1.5, "HSE06": 1.68}, {"member": "cell 2, site 143, O 147 (In2Zn2)", "note": "Its form is shallow in r²SCAN, and may ionise in a larger cell. Its form lies over another that a wider search found at its site. Its form is of a sort that in HSE06 is almost never as stable as charge +1, except in Ga-rich films with no In.", "r²SCAN": 2.44, "LAK": 2.27}, {"member": "cell 2, site 143, from a later search, O 116 (Zn4)", "note": "Its form is shallow in r²SCAN, and may ionise in a larger cell. Its form is of a sort that in HSE06 is almost never as stable as charge +1, except in Ga-rich films with no In.", "r²SCAN": 1.35, "LAK": 1.25, "HSE06": 1.36}, {"member": "cell 2, site 79, O 120 (InZn3)", "note": "Its form is shallow in r²SCAN, and may ionise in a larger cell. Its form lies over another that a wider search found at its site. Its form is of a sort that in HSE06 is almost never as stable as charge +1, except in Ga-rich films with no In.", "r²SCAN": 2.16, "LAK": 2.09, "HSE06": 2.27}, {"member": "cell 2, site 94, O 101 (InZn3)", "note": "Its form is shallow in r²SCAN, and may ionise in a larger cell. Its form is of a sort that in HSE06 is almost never as stable as charge +1, except in Ga-rich films with no In.", "r²SCAN": 1.71, "LAK": 1.71, "HSE06": 1.77}, {"member": "cell 3, site 128, O 86 (InZn3)", "note": "Its form is shallow in r²SCAN, and may ionise in a larger cell. Its form is of a sort that in HSE06 is almost never as stable as charge +1, except in Ga-rich films with no In.", "r²SCAN": 0.78, "LAK": 0.8, "HSE06": 0.85}, {"member": "cell 3, site 145, O 104 (Zn4)", "note": "Its form is of a sort that in HSE06 is almost never as stable as charge +1, except in Ga-rich films with no In.", "r²SCAN": 2.08, "LAK": 1.98, "HSE06": 2.16}, {"member": "cell 3, site 78, O 131 (In2Zn2)", "note": "Its form leaves a lasting rearrangement of the film. Its form is of a sort that in HSE06 is almost never as stable as charge +1, except in Ga-rich films with no In.", "r²SCAN": 2.3, "LAK": 2.11, "HSE06": 2.44}, {"member": "cell 4, site 113, O 73 (In2Zn2)", "note": "Its form is shallow in r²SCAN, and may ionise in a larger cell. Its form is of a sort that in HSE06 is almost never as stable as charge +1, except in Ga-rich films with no In.", "r²SCAN": 2.91, "LAK": 2.67, "HSE06": 2.96}, {"member": "cell 4, site 115, O 135 (Zn3)", "note": "Its form is shallow in r²SCAN, and may ionise in a larger cell. Its form is of a sort that in HSE06 is almost never as stable as charge +1, except in Ga-rich films with no In.", "r²SCAN": 4.26, "LAK": 3.93, "HSE06": 4.46}, {"member": "cell 4, site 79, O 108 (Zn4)", "note": "Its form is shallow in r²SCAN, and may ionise in a larger cell. Its form leaves a lasting rearrangement of the film. Its form lies over another that a wider search found at its site. Its form is of a sort that in HSE06 is almost never as stable as charge +1, except in Ga-rich films with no In.", "r²SCAN": 2.11, "LAK": 2.1, "HSE06": 2.13}, {"member": "cell 5, site 147, O 146 (InZn3)", "note": "Its form is shallow in r²SCAN, and may ionise in a larger cell. Its form lies over another that a wider search found at its site. Its form is of a sort that in HSE06 is almost never as stable as charge +1, except in Ga-rich films with no In.", "r²SCAN": 2.84, "LAK": 2.74, "HSE06": 2.85}, {"note": "Its form is shallow in r²SCAN, and may ionise in a larger cell. Its form is of a sort that in HSE06 is almost never as stable as charge +1, except in Ga-rich films with no In."}, {"member": "cell 6, site 120, O 101 (InZn3)", "note": "Its form is shallow in r²SCAN, and may ionise in a larger cell. Its form is of a sort that in HSE06 is almost never as stable as charge +1, except in Ga-rich films with no In.", "r²SCAN": 3.36, "LAK": 3.12, "HSE06": 3.41}, {"member": "cell 6, site 72, O 109 (InZn3)", "note": "Its form is shallow in r²SCAN, and may ionise in a larger cell. Its form is of a sort that in HSE06 is almost never as stable as charge +1, except in Ga-rich films with no In.", "r²SCAN": 1.27, "LAK": 1.25, "HSE06": 1.26}, {"note": "Its form is shallow in r²SCAN, and may ionise in a larger cell. Its form lies over another that a wider search found at its site. Its form is of a sort that in HSE06 is almost never as stable as charge +1, except in Ga-rich films with no In.", "r²SCAN": 4.82, "LAK": 4.62, "HSE06": 4.86}]}, {"quantity": "the size of ⁶⁷Zn's C_Q at the nearest metal to an H on metal at charge −1 (with two electrons trapped on metals), in MHz", "methods_and_checks": ["Plane-wave PAW DFT in VASP 6.6.1, with the potentials In_d, Ga_d_GW, Zn, O and H, at 450 eV, in a periodic amorphous cell of about 72 metal atoms, made self-consistent at the one k-point (¼, ¼, ¼). Each run begins with a rough one in PBEsol, which in a charged cell gives a BRMIX warning, as it starts from neutral atoms. Every run is a single point at a structure that r²SCAN relaxed in our DFT code, in a cell that a learned potential had quenched. A defect's structure is a minimum from a search about one site. It needn't be the lowest there, nor its charge the stable one. The cell has one defect for about 100 O, and a uniform background cancels any charge. Its O are matched to the perfect film's by the least movement, which also names any vacant site, and a distance from the defect is from the nearest of that site and its H. r²SCAN and LAK are meta-GGAs, and HSE06 is a screened hybrid. A quadrupole coupling, as NMR sees it, is C_Q = eQV_zz/h, where V_zz is the largest principal value in size of the electric field gradient at the nucleus, with the atoms at rest and no spin. η is that tensor's asymmetry, from 0 to 1, and near 1 the sign of C_Q means little. Q is 2.85783 for ²H, −25.58 for ¹⁷O, 772 for ¹¹⁵In, 107 for ⁷¹Ga and 122 for ⁶⁷Zn, in mb (Pyykkö, Mol. Phys. 116, 1328, 2018), the last good to 8%. The cores are frozen, so their polarisation is left out. The atoms described are any H, any hydroxyl's O, the nearest metal to any H on metal and, where electrons are trapped, the nearby metal or pair of metals whose spheres gain most s electrons in r²SCAN. Beside an H, those must also match the metals that hold the electrons in our DFT code. If that leaves no O or no metal, the most changed one is added, which is that within 4 Å whose 1s level the defect moves most, up or down. Against PySCF's r²SCAN with all electrons in 11 small molecules, the gradients at In, Ga and Zn were on average 10 to 12% too small with the usual potentials, and 2 to 4% with semicore ones, which free the next s and p shells. With either they were about 4% too small at O, and 3% too large at H. In four cells of amorphous InGaZnO₄, semicore potentials raised In's by 10%, Ga's by 9% and Zn's by 4%. No value here is corrected for that. In five defects' cells with the usual potentials, a cutoff of 600 eV or four k-points moved an element's in r²SCAN by under 1% on average. No larger cell was tried, and no second code has repeated a film. Against seven measured couplings of Zn, Ga and O in crystalline oxides and hydroxides, r²SCAN's median miss was 20%, which misses our bar of 15%, LAK's 20% and HSE06's 18%. r²SCAN's were 20 to 26% too small at three Ga, 43% at the one Zn, and up to 17% too large at three O. With semicore potentials, which we tried afterwards, its median miss was 18%. We found none at In or H, or in a film."], "members": [{"note": "Its form is shallow in r²SCAN, and may ionise in a larger cell. Its form is of a sort that in HSE06 is almost never as stable as charge +1, except in Ga-rich films with no In."}, {"member": "cell 1, site 131, Zn 47 (3 O and 1 H)", "note": "Its form is shallow in r²SCAN, and may ionise in a larger cell. Its form lies over another that a wider search found at its site. Its form is of a sort that in HSE06 is almost never as stable as charge +1, except in Ga-rich films with no In.", "r²SCAN": 13.6, "LAK": 14.0}, {"member": "cell 2, site 143, Zn 68 (3 O and 1 H)", "note": "Its form is shallow in r²SCAN, and may ionise in a larger cell. Its form lies over another that a wider search found at its site. Its form is of a sort that in HSE06 is almost never as stable as charge +1, except in Ga-rich films with no In.", "r²SCAN": 12.3, "LAK": 12.4, "HSE06": 12.6}, {"member": "cell 2, site 143, from a later search, Zn 68 (3 O and 1 H)", "note": "Its form is shallow in r²SCAN, and may ionise in a larger cell. Its form is of a sort that in HSE06 is almost never as stable as charge +1, except in Ga-rich films with no In.", "r²SCAN": 36.0, "LAK": 36.7, "HSE06": 37.4}, {"member": "cell 2, site 94, Zn 71 (3 O and 1 H)", "note": "Its form is shallow in r²SCAN, and may ionise in a larger cell. Its form is of a sort that in HSE06 is almost never as stable as charge +1, except in Ga-rich films with no In.", "r²SCAN": 12.5, "LAK": 12.6}, {"member": "cell 3, site 128, Zn 48 (3 O and 1 H)", "note": "Its form is shallow in r²SCAN, and may ionise in a larger cell. Its form is of a sort that in HSE06 is almost never as stable as charge +1, except in Ga-rich films with no In.", "r²SCAN": 8.6, "LAK": 9.1}, {"member": "cell 3, site 145, Zn 68 (3 O and 1 H)", "note": "Its form is of a sort that in HSE06 is almost never as stable as charge +1, except in Ga-rich films with no In.", "r²SCAN": 11.3, "LAK": 11.6, "HSE06": 11.7}, {"member": "cell 3, site 78, Zn 27 (3 O and 1 H)", "note": "Its form leaves a lasting rearrangement of the film. Its form is of a sort that in HSE06 is almost never as stable as charge +1, except in Ga-rich films with no In.", "r²SCAN": 23.9, "LAK": 24.4, "HSE06": 24.5}, {"member": "cell 4, site 113, Zn 46 (3 O and 1 H)", "note": "Its form is shallow in r²SCAN, and may ionise in a larger cell. Its form is of a sort that in HSE06 is almost never as stable as charge +1, except in Ga-rich films with no In.", "r²SCAN": 27.3, "LAK": 27.5, "HSE06": 28.3}, {"member": "cell 4, site 115, Zn 68 (3 O and 1 H)", "note": "Its form is shallow in r²SCAN, and may ionise in a larger cell. Its form is of a sort that in HSE06 is almost never as stable as charge +1, except in Ga-rich films with no In.", "r²SCAN": 23.8, "LAK": 24.4, "HSE06": 24.3}, {"member": "cell 4, site 79, Zn 16 (3 O and 1 H)", "note": "Its form is shallow in r²SCAN, and may ionise in a larger cell. Its form leaves a lasting rearrangement of the film. Its form lies over another that a wider search found at its site. Its form is of a sort that in HSE06 is almost never as stable as charge +1, except in Ga-rich films with no In.", "r²SCAN": 25.0, "LAK": 25.2, "HSE06": 26.0}, {"member": "cell 5, site 147, Zn 57 (3 O and 1 H)", "note": "Its form is shallow in r²SCAN, and may ionise in a larger cell. Its form lies over another that a wider search found at its site. Its form is of a sort that in HSE06 is almost never as stable as charge +1, except in Ga-rich films with no In.", "LAK": 13.1, "HSE06": 13.1}, {"member": "cell 5, site 98, Zn 47 (3 O and 1 H)", "note": "Its form is shallow in r²SCAN, and may ionise in a larger cell. Its form is of a sort that in HSE06 is almost never as stable as charge +1, except in Ga-rich films with no In."}, {"member": "cell 6, site 120, Zn 42 (3 O and 1 H)", "note": "Its form is shallow in r²SCAN, and may ionise in a larger cell. Its form is of a sort that in HSE06 is almost never as stable as charge +1, except in Ga-rich films with no In.", "r²SCAN": 11.0}, {"member": "cell 6, site 72, Zn 30 (4 O and 1 H)", "note": "Its form is shallow in r²SCAN, and may ionise in a larger cell. Its form is of a sort that in HSE06 is almost never as stable as charge +1, except in Ga-rich films with no In.", "r²SCAN": 9.8, "LAK": 9.9, "HSE06": 9.9}, {"member": "cell 6, site 99, Zn 16 (3 O and 1 H)", "note": "Its form is shallow in r²SCAN, and may ionise in a larger cell. Its form lies over another that a wider search found at its site. Its form is of a sort that in HSE06 is almost never as stable as charge +1, except in Ga-rich films with no In.", "r²SCAN": 26.4, "LAK": 26.7, "HSE06": 27.7}]}, {"quantity": "the size of ⁶⁷Zn's C_Q at the nearest metal to an H on metal at charge +1, in MHz", "methods_and_checks": ["Plane-wave PAW DFT in VASP 6.6.1, with the potentials In_d, Ga_d_GW, Zn, O and H, at 450 eV, in a periodic amorphous cell of about 72 metal atoms, made self-consistent at the one k-point (¼, ¼, ¼). Each run begins with a rough one in PBEsol, which in a charged cell gives a BRMIX warning, as it starts from neutral atoms. Every run is a single point at a structure that r²SCAN relaxed in our DFT code, in a cell that a learned potential had quenched. A defect's structure is a minimum from a search about one site. It needn't be the lowest there, nor its charge the stable one. The cell has one defect for about 100 O, and a uniform background cancels any charge. Its O are matched to the perfect film's by the least movement, which also names any vacant site, and a distance from the defect is from the nearest of that site and its H. r²SCAN and LAK are meta-GGAs, and HSE06 is a screened hybrid. A quadrupole coupling, as NMR sees it, is C_Q = eQV_zz/h, where V_zz is the largest principal value in size of the electric field gradient at the nucleus, with the atoms at rest and no spin. η is that tensor's asymmetry, from 0 to 1, and near 1 the sign of C_Q means little. Q is 2.85783 for ²H, −25.58 for ¹⁷O, 772 for ¹¹⁵In, 107 for ⁷¹Ga and 122 for ⁶⁷Zn, in mb (Pyykkö, Mol. Phys. 116, 1328, 2018), the last good to 8%. The cores are frozen, so their polarisation is left out. The atoms described are any H, any hydroxyl's O, the nearest metal to any H on metal and, where electrons are trapped, the nearby metal or pair of metals whose spheres gain most s electrons in r²SCAN. Beside an H, those must also match the metals that hold the electrons in our DFT code. If that leaves no O or no metal, the most changed one is added, which is that within 4 Å whose 1s level the defect moves most, up or down. Against PySCF's r²SCAN with all electrons in 11 small molecules, the gradients at In, Ga and Zn were on average 10 to 12% too small with the usual potentials, and 2 to 4% with semicore ones, which free the next s and p shells. With either they were about 4% too small at O, and 3% too large at H. In four cells of amorphous InGaZnO₄, semicore potentials raised In's by 10%, Ga's by 9% and Zn's by 4%. No value here is corrected for that. In five defects' cells with the usual potentials, a cutoff of 600 eV or four k-points moved an element's in r²SCAN by under 1% on average. No larger cell was tried, and no second code has repeated a film. Against seven measured couplings of Zn, Ga and O in crystalline oxides and hydroxides, r²SCAN's median miss was 20%, which misses our bar of 15%, LAK's 20% and HSE06's 18%. r²SCAN's were 20 to 26% too small at three Ga, 43% at the one Zn, and up to 17% too large at three O. With semicore potentials, which we tried afterwards, its median miss was 18%. We found none at In or H, or in a film."], "members": [{"note": "Its form leaves a lasting rearrangement of the film.", "r²SCAN": 18.7, "LAK": 19.1, "HSE06": 19.7}, {"member": "cell 1, site 131, Zn 58 (3 O and 1 H)", "note": "Its form lies over another that a wider search found at its site.", "r²SCAN": 17.8, "LAK": 18.2, "HSE06": 18.2}, {"member": "cell 1, site 131, from a later search, Zn 58 (3 O and 1 H)", "r²SCAN": 18.5, "LAK": 19.0, "HSE06": 19.0}, {"member": "cell 2, site 143, Zn 14 (3 O and 1 H)", "r²SCAN": 14.5, "LAK": 14.5}, {"member": "cell 2, site 79, Zn 38 (3 O and 1 H)", "LAK": 14.5, "HSE06": 14.9}, {"member": "cell 2, site 94, Zn 39 (3 O and 1 H)", "r²SCAN": 10.6, "LAK": 10.6, "HSE06": 10.9}, {"member": "cell 3, site 128, Zn 48 (3 O and 1 H)", "r²SCAN": 7.5, "LAK": 7.5, "HSE06": 7.6}, {"member": "cell 3, site 145, Zn 66 (3 O and 1 H)", "note": "Its form lies over another that a wider search found at its site.", "r²SCAN": 12.4, "LAK": 12.6, "HSE06": 12.7}, {"member": "cell 3, site 78, Zn 62 (3 O and 1 H)", "r²SCAN": 22.9, "LAK": 23.1, "HSE06": 24.2}, {"member": "cell 4, site 113, Zn 34 (3 O and 1 H)", "r²SCAN": 18.7, "LAK": 18.8, "HSE06": 19.0}, {"member": "cell 4, site 115, Zn 53 (3 O and 1 H)", "r²SCAN": 15.9, "HSE06": 16.5}, {"member": "cell 4, site 79, Zn 58 (3 O and 1 H)", "note": "Its form leaves a lasting rearrangement of the film.", "r²SCAN": 13.2, "LAK": 13.4, "HSE06": 13.5}, {"member": "cell 5, site 104, Zn 16 (3 O and 1 H)", "r²SCAN": 25.9, "LAK": 26.1, "HSE06": 27.1}, {"member": "cell 5, site 147, Zn 57 (3 O and 1 H)", "r²SCAN": 13.1, "LAK": 13.4, "HSE06": 13.4}, {"member": "cell 5, site 98, Zn 47 (3 O and 1 H)"}, {"member": "cell 6, site 120, Zn 42 (3 O and 1 H)", "r²SCAN": 11.2, "HSE06": 11.3}, {"member": "cell 6, site 72, Zn 21 (3 O and 1 H)", "r²SCAN": 11.6, "LAK": 11.8, "HSE06": 11.9}, {"member": "cell 6, site 99, Zn 55 (3 O and 1 H)", "r²SCAN": 22.9, "LAK": 23.3, "HSE06": 24.1}]}, {"quantity": "the size of ⁶⁷Zn's C_Q at a metal with a share of the trapped electrons at charge −1 (with two electrons trapped on metals), in MHz", "methods_and_checks": ["Plane-wave PAW DFT in VASP 6.6.1, with the potentials In_d, Ga_d_GW, Zn, O and H, at 450 eV, in a periodic amorphous cell of about 72 metal atoms, made self-consistent at the one k-point (¼, ¼, ¼). Each run begins with a rough one in PBEsol, which in a charged cell gives a BRMIX warning, as it starts from neutral atoms. Every run is a single point at a structure that r²SCAN relaxed in our DFT code, in a cell that a learned potential had quenched. A defect's structure is a minimum from a search about one site. It needn't be the lowest there, nor its charge the stable one. The cell has one defect for about 100 O, and a uniform background cancels any charge. Its O are matched to the perfect film's by the least movement, which also names any vacant site, and a distance from the defect is from the nearest of that site and its H. r²SCAN and LAK are meta-GGAs, and HSE06 is a screened hybrid. A quadrupole coupling, as NMR sees it, is C_Q = eQV_zz/h, where V_zz is the largest principal value in size of the electric field gradient at the nucleus, with the atoms at rest and no spin. η is that tensor's asymmetry, from 0 to 1, and near 1 the sign of C_Q means little. Q is 2.85783 for ²H, −25.58 for ¹⁷O, 772 for ¹¹⁵In, 107 for ⁷¹Ga and 122 for ⁶⁷Zn, in mb (Pyykkö, Mol. Phys. 116, 1328, 2018), the last good to 8%. The cores are frozen, so their polarisation is left out. The atoms described are any H, any hydroxyl's O, the nearest metal to any H on metal and, where electrons are trapped, the nearby metal or pair of metals whose spheres gain most s electrons in r²SCAN. Beside an H, those must also match the metals that hold the electrons in our DFT code. If that leaves no O or no metal, the most changed one is added, which is that within 4 Å whose 1s level the defect moves most, up or down. Against PySCF's r²SCAN with all electrons in 11 small molecules, the gradients at In, Ga and Zn were on average 10 to 12% too small with the usual potentials, and 2 to 4% with semicore ones, which free the next s and p shells. With either they were about 4% too small at O, and 3% too large at H. In four cells of amorphous InGaZnO₄, semicore potentials raised In's by 10%, Ga's by 9% and Zn's by 4%. No value here is corrected for that. In five defects' cells with the usual potentials, a cutoff of 600 eV or four k-points moved an element's in r²SCAN by under 1% on average. No larger cell was tried, and no second code has repeated a film. Against seven measured couplings of Zn, Ga and O in crystalline oxides and hydroxides, r²SCAN's median miss was 20%, which misses our bar of 15%, LAK's 20% and HSE06's 18%. r²SCAN's were 20 to 26% too small at three Ga, 43% at the one Zn, and up to 17% too large at three O. With semicore potentials, which we tried afterwards, its median miss was 18%. We found none at In or H, or in a film."], "members": [{"note": "Its form is shallow in r²SCAN, and may ionise in a larger cell. Its form is of a sort that in HSE06 is almost never as stable as charge +1, except in Ga-rich films with no In."}, {"note": "Its form is shallow in r²SCAN, and may ionise in a larger cell. Its form is of a sort that in HSE06 is almost never as stable as charge +1, except in Ga-rich films with no In."}, {"member": "cell 1, site 131, Zn 52 (3 O)", "note": "Its form is shallow in r²SCAN, and may ionise in a larger cell. Its form lies over another that a wider search found at its site. Its form is of a sort that in HSE06 is almost never as stable as charge +1, except in Ga-rich films with no In.", "r²SCAN": 24.8, "LAK": 25.1, "HSE06": 25.2}, {"member": "cell 1, site 131, Zn 58 (2 O and 1 H)", "note": "Its form is shallow in r²SCAN, and may ionise in a larger cell. Its form lies over another that a wider search found at its site. Its form is of a sort that in HSE06 is almost never as stable as charge +1, except in Ga-rich films with no In.", "r²SCAN": 26.3, "LAK": 27.1, "HSE06": 27.6}, {"member": "cell 1, site 131, from a later search, Zn 32 (2 O)", "note": "Its form lies over another that a wider search found at its site. Its form is of a sort that in HSE06 is almost never as stable as charge +1, except in Ga-rich films with no In.", "r²SCAN": 44.4, "LAK": 45.5, "HSE06": 45.8}, {"member": "cell 1, site 131, from a later search, Zn 47 (2 O and 1 H)", "note": "Its form lies over another that a wider search found at its site. Its form is of a sort that in HSE06 is almost never as stable as charge +1, except in Ga-rich films with no In.", "r²SCAN": 10.5, "LAK": 11.0, "HSE06": 11.1}, {"member": "cell 2, site 143, Zn 14 (3 O)", "note": "Its form is shallow in r²SCAN, and may ionise in a larger cell. Its form lies over another that a wider search found at its site. Its form is of a sort that in HSE06 is almost never as stable as charge +1, except in Ga-rich films with no In.", "r²SCAN": 14.5, "HSE06": 15.3}, {"member": "cell 2, site 79, Zn 38 (2 O and 1 H)", "note": "Its form is shallow in r²SCAN, and may ionise in a larger cell. Its form lies over another that a wider search found at its site. Its form is of a sort that in HSE06 is almost never as stable as charge +1, except in Ga-rich films with no In.", "r²SCAN": 38.6, "LAK": 39.1, "HSE06": 40.5}, {"member": "cell 2, site 79, Zn 63 (3 O)", "note": "Its form is shallow in r²SCAN, and may ionise in a larger cell. Its form lies over another that a wider search found at its site. Its form is of a sort that in HSE06 is almost never as stable as charge +1, except in Ga-rich films with no In.", "LAK": 14.8}, {"member": "cell 2, site 94, Zn 56 (2 O)", "note": "Its form is shallow in r²SCAN, and may ionise in a larger cell. Its form is of a sort that in HSE06 is almost never as stable as charge +1, except in Ga-rich films with no In.", "r²SCAN": 36.0, "LAK": 37.2, "HSE06": 37.4}, {"member": "cell 3, site 145, Zn 53 (2 O)", "note": "Its form is of a sort that in HSE06 is almost never as stable as charge +1, except in Ga-rich films with no In.", "r²SCAN": 41.5, "LAK": 42.5, "HSE06": 42.9}, {"member": "cell 3, site 145, Zn 66 (3 O)", "note": "Its form is of a sort that in HSE06 is almost never as stable as charge +1, except in Ga-rich films with no In.", "LAK": 32.6, "HSE06": 33.2}, {"member": "cell 3, site 78, Zn 29 (3 O)", "note": "Its form leaves a lasting rearrangement of the film. Its form is of a sort that in HSE06 is almost never as stable as charge +1, except in Ga-rich films with no In.", "LAK": 13.4, "HSE06": 13.3}, {"member": "cell 4, site 113, Zn 39 (3 O)", "note": "Its form is shallow in r²SCAN, and may ionise in a larger cell. Its form is of a sort that in HSE06 is almost never as stable as charge +1, except in Ga-rich films with no In.", "r²SCAN": 17.9, "LAK": 18.5, "HSE06": 18.7}, {"member": "cell 4, site 115, Zn 44 (3 O)", "note": "Its form is shallow in r²SCAN, and may ionise in a larger cell. Its form is of a sort that in HSE06 is almost never as stable as charge +1, except in Ga-rich films with no In.", "r²SCAN": 17.7, "LAK": 18.5, "HSE06": 18.7}, {"member": "cell 4, site 115, Zn 53 (3 O)", "note": "Its form is shallow in r²SCAN, and may ionise in a larger cell. Its form is of a sort that in HSE06 is almost never as stable as charge +1, except in Ga-rich films with no In.", "r²SCAN": 17.7, "LAK": 18.6, "HSE06": 18.9}, {"member": "cell 5, site 147, Zn 26 (3 O)", "note": "Its form is shallow in r²SCAN, and may ionise in a larger cell. Its form lies over another that a wider search found at its site. Its form is of a sort that in HSE06 is almost never as stable as charge +1, except in Ga-rich films with no In.", "r²SCAN": 12.5, "LAK": 12.3, "HSE06": 12.3}, {"member": "cell 5, site 98, Zn 52 (3 O)", "note": "Its form is shallow in r²SCAN, and may ionise in a larger cell. Its form is of a sort that in HSE06 is almost never as stable as charge +1, except in Ga-rich films with no In."}, {"member": "cell 5, site 98, Zn 61 (3 O)", "note": "Its form is shallow in r²SCAN, and may ionise in a larger cell. Its form is of a sort that in HSE06 is almost never as stable as charge +1, except in Ga-rich films with no In."}, {"member": "cell 6, site 120, Zn 60 (3 O)", "note": "Its form is shallow in r²SCAN, and may ionise in a larger cell. Its form is of a sort that in HSE06 is almost never as stable as charge +1, except in Ga-rich films with no In.", "r²SCAN": 19.7, "HSE06": 20.4}, {"member": "cell 6, site 99, Zn 22 (3 O)", "note": "Its form is shallow in r²SCAN, and may ionise in a larger cell. Its form lies over another that a wider search found at its site. Its form is of a sort that in HSE06 is almost never as stable as charge +1, except in Ga-rich films with no In.", "r²SCAN": 18.2, "LAK": 19.2, "HSE06": 19.5}, {"member": "cell 6, site 99, Zn 55 (3 O and 1 H)", "note": "Its form is shallow in r²SCAN, and may ionise in a larger cell. Its form lies over another that a wider search found at its site. Its form is of a sort that in HSE06 is almost never as stable as charge +1, except in Ga-rich films with no In.", "r²SCAN": 18.9, "LAK": 20.2, "HSE06": 20.8}]}, {"quantity": "the size of ¹¹⁵In's C_Q at a metal with a share of the trapped electrons at charge −1 (with two electrons trapped on metals), in MHz", "methods_and_checks": ["Plane-wave PAW DFT in VASP 6.6.1, with the potentials In_d, Ga_d_GW, Zn, O and H, at 450 eV, in a periodic amorphous cell of about 72 metal atoms, made self-consistent at the one k-point (¼, ¼, ¼). Each run begins with a rough one in PBEsol, which in a charged cell gives a BRMIX warning, as it starts from neutral atoms. Every run is a single point at a structure that r²SCAN relaxed in our DFT code, in a cell that a learned potential had quenched. A defect's structure is a minimum from a search about one site. It needn't be the lowest there, nor its charge the stable one. The cell has one defect for about 100 O, and a uniform background cancels any charge. Its O are matched to the perfect film's by the least movement, which also names any vacant site, and a distance from the defect is from the nearest of that site and its H. r²SCAN and LAK are meta-GGAs, and HSE06 is a screened hybrid. A quadrupole coupling, as NMR sees it, is C_Q = eQV_zz/h, where V_zz is the largest principal value in size of the electric field gradient at the nucleus, with the atoms at rest and no spin. η is that tensor's asymmetry, from 0 to 1, and near 1 the sign of C_Q means little. Q is 2.85783 for ²H, −25.58 for ¹⁷O, 772 for ¹¹⁵In, 107 for ⁷¹Ga and 122 for ⁶⁷Zn, in mb (Pyykkö, Mol. Phys. 116, 1328, 2018), the last good to 8%. The cores are frozen, so their polarisation is left out. The atoms described are any H, any hydroxyl's O, the nearest metal to any H on metal and, where electrons are trapped, the nearby metal or pair of metals whose spheres gain most s electrons in r²SCAN. Beside an H, those must also match the metals that hold the electrons in our DFT code. If that leaves no O or no metal, the most changed one is added, which is that within 4 Å whose 1s level the defect moves most, up or down. Against PySCF's r²SCAN with all electrons in 11 small molecules, the gradients at In, Ga and Zn were on average 10 to 12% too small with the usual potentials, and 2 to 4% with semicore ones, which free the next s and p shells. With either they were about 4% too small at O, and 3% too large at H. In four cells of amorphous InGaZnO₄, semicore potentials raised In's by 10%, Ga's by 9% and Zn's by 4%. No value here is corrected for that. In five defects' cells with the usual potentials, a cutoff of 600 eV or four k-points moved an element's in r²SCAN by under 1% on average. No larger cell was tried, and no second code has repeated a film. Against seven measured couplings of Zn, Ga and O in crystalline oxides and hydroxides, r²SCAN's median miss was 20%, which misses our bar of 15%, LAK's 20% and HSE06's 18%. r²SCAN's were 20 to 26% too small at three Ga, 43% at the one Zn, and up to 17% too large at three O. With semicore potentials, which we tried afterwards, its median miss was 18%. We found none at In or H, or in a film."], "members": [{"member": "cell 1, site 141, In 6 (4 O)", "note": "Its form is shallow in r²SCAN, and may ionise in a larger cell. Its form is of a sort that in HSE06 is almost never as stable as charge +1, except in Ga-rich films with no In.", "r²SCAN": 182.0, "LAK": 188.0, "HSE06": 196.0}, {"member": "cell 1, site 141, In 7 (4 O)", "note": "Its form is shallow in r²SCAN, and may ionise in a larger cell. Its form is of a sort that in HSE06 is almost never as stable as charge +1, except in Ga-rich films with no In.", "r²SCAN": 380.0, "LAK": 384.0, "HSE06": 405.0}, {"member": "cell 2, site 143, from a later search, In 6 (4 O)", "note": "Its form is shallow in r²SCAN, and may ionise in a larger cell. Its form is of a sort that in HSE06 is almost never as stable as charge +1, except in Ga-rich films with no In.", "r²SCAN": 193.0, "LAK": 207.0, "HSE06": 214.0}, {"member": "cell 3, site 128, In 11 (3 O)", "note": "Its form is shallow in r²SCAN, and may ionise in a larger cell. Its form is of a sort that in HSE06 is almost never as stable as charge +1, except in Ga-rich films with no In.", "r²SCAN": 268.0, "LAK": 271.0, "HSE06": 280.0}, {"member": "cell 3, site 78, In 7 (3 O)", "note": "Its form leaves a lasting rearrangement of the film. Its form is of a sort that in HSE06 is almost never as stable as charge +1, except in Ga-rich films with no In.", "r²SCAN": 454.0, "LAK": 465.0, "HSE06": 483.0}, {"member": "cell 4, site 113, In 2 (4 O)", "note": "Its form is shallow in r²SCAN, and may ionise in a larger cell. Its form is of a sort that in HSE06 is almost never as stable as charge +1, except in Ga-rich films with no In.", "r²SCAN": 302.0, "LAK": 312.0, "HSE06": 323.0}, {"member": "cell 4, site 79, In 4 (4 O)", "note": "Its form is shallow in r²SCAN, and may ionise in a larger cell. Its form leaves a lasting rearrangement of the film. Its form lies over another that a wider search found at its site. Its form is of a sort that in HSE06 is almost never as stable as charge +1, except in Ga-rich films with no In.", "r²SCAN": 123.0, "LAK": 132.0, "HSE06": 137.0}, {"member": "cell 5, site 147, In 3 (4 O)", "note": "Its form is shallow in r²SCAN, and may ionise in a larger cell. Its form lies over another that a wider search found at its site. Its form is of a sort that in HSE06 is almost never as stable as charge +1, except in Ga-rich films with no In.", "r²SCAN": 325.0, "LAK": 339.0, "HSE06": 345.0}, {"member": "cell 6, site 120, In 4 (4 O)", "note": "Its form is shallow in r²SCAN, and may ionise in a larger cell. Its form is of a sort that in HSE06 is almost never as stable as charge +1, except in Ga-rich films with no In.", "r²SCAN": 374.0, "LAK": 391.0, "HSE06": 401.0}, {"member": "cell 6, site 72, In 2 (3 O and 1 H)", "note": "Its form is shallow in r²SCAN, and may ionise in a larger cell. Its form is of a sort that in HSE06 is almost never as stable as charge +1, except in Ga-rich films with no In.", "r²SCAN": 272.0, "LAK": 285.0, "HSE06": 296.0}], "agreement": {"margin": 2.0, "all methods": {"on_each_member's_sign": {"agree": 10, "disagree": 0}, "on_each_pair's_order": {"agree": 44, "disagree": 1}}, "LAK against r²SCAN": {"on_each_member's_sign": {"agree": 10, "disagree": 0}, "on_each_pair's_order": {"agree": 44, "disagree": 1}, "mean_difference": 10.1, "mean_absolute_difference_as_percent_of_the_mean_size": 3.5, "mean_absolute_difference_in_changes_between_members_as_percent_of_their_mean_size": 4.6}, "HSE06 against r²SCAN": {"on_each_member's_sign": {"agree": 10, "disagree": 0}, "on_each_pair's_order": {"agree": 45, "disagree": 0}, "mean_difference": 20.7, "mean_absolute_difference_as_percent_of_the_mean_size": 7.2, "mean_absolute_difference_in_changes_between_members_as_percent_of_their_mean_size": 5.7}}}]}